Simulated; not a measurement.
{"formula": "C22H42Cl4N4Pd", "space_group": "C2/m", "property": "refractive index and optical absorption", "method": {"name": "r²SCAN+rVV10 by independent particles, moved to HSE06's gap, without excitons, local fields, phonons or spin–orbit coupling", "program": "dft", "known_error": "In our tests on three crystals of molecules or rare-gas atoms the refractive index was 6 to 9% too high, partly because their relaxed cells are denser than the measured ones."}, "notes": ["If this gap lies between the filled and the empty d levels of Pd, excitations within that shell can absorb light far below it.", "The onsets rest on HSE06's gap, which is too narrow in such crystals, and leave out excitons, which lower a real edge and so take back much of that error, or reverse it. In our two tests, that gap lay 0.3 and 0.4 eV above the measured edge of absorption.", "Coordinates of k are in the reciprocal axes of the conventional cell.", "The remaining notes are on the crystal's structure and ground state.", "In a crystal of molecules, the gap in r²SCAN+rVV10 was typically 35 to 45% narrower than by G₀W₀ in our tests."], "caution": "Some of these results are doubtful; see the notes after them.", "structure": {"cell": {"a": 17.115, "b": 9.28, "c": 10.402, "beta": 126.04}, "sites": [["N", "4i", 0.212, 0, 0.7009], ["N", "4i", 0.3062, 0, 0.6257], ["H", "4i", 0.0767, 0, 0.4671], ["H", "4i", 0.1952, 0, 0.3718], ["H", "4i", 0.2319, 0, 0.0453], ["H", "4i", 0.366, 0, 0.8735], ["H", "4i", 0.4545, 0, 0.2104], ["H", "8j", 0.0112, 0.403, 0.1403], ["H", "8j", 0.0494, 0.3625, 0.4653], ["H", "8j", 0.0548, 0.1403, 0.6333], ["H", "8j", 0.0857, 0.1389, 0.829], ["H", "8j", 0.1084, 0.2689, 0.3963], ["H", "8j", 0.1595, 0.2317, 0.7878], ["H", "8j", 0.1773, 0.3599, 0.5824], ["H", "8j", 0.1956, 0.4038, -0.0037], ["Pd", "2a", 0, 0, 0], ["C", "4i", 0.1542, 0, 0.5371], ["C", "4i", 0.175, 0, 0.8001], ["C", "4i", 0.2129, 0, 0.4898], ["C", "4i", 0.2601, 0, 0.9745], ["C", "4i", 0.304, 0, 0.7517], ["C", "4i", 0.3932, 0, 0.6257], ["C", "4i", 0.4841, 0, 0.7957], ["C", "8j", 0.1115, 0.364, 0.4607], ["C", "8j", 0.1148, 0.1362, 0.7595], ["Cl", "8j", 0.1189, 0.1766, 0.1222]], "relaxed_in": "r²SCAN+rVV10", "starting_structure": "a measured one from the Crystallography Open Database"}, "values": {"refractive_index_at_long_wavelengths": 1.66, "electronic_permittivity": 2.76, "refractive_index_at_589_nm": 1.69, "refractive_index_at_589_nm_by_polarisation": {"along b": 1.66, "at 3° from c": 1.66, "nearly perpendicular to the bc plane": 1.74}, "birefringence_at_long_wavelengths": 0.079, "birefringence_at_589_nm": 0.084, "abbe_number": 35, "onset_of_direct_absorption_at_1_per_μm_eV": 4.31, "onset_above_band_gap_eV": 0.71, "onset_of_direct_absorption_at_10_per_μm_eV": 4.56, "direct_absorption_at_589_nm_per_μm": 0, "efficiency_of_an_ideal_solar_cell_0.5_μm_thick_by_direct_absorption_percent": 0.1}, "ground_state": {"method": "r²SCAN+rVV10", "program": "dft", "energy_above_hull_meV_per_atom": 129, "magnetic_order": "none"}, "notes_on_the_results": {"notes": ["Every transition is moved up by 1.37 eV, which makes the least direct gap 3.61 eV, as in HSE06. That is also its band gap, to within 0.02 eV.", "The transition across r²SCAN+rVV10's least direct gap, at the zone-boundary point k = (0, 0, 0.5), is forbidden or nearly so: its Kane energy 2|p|²/m is under 0.01 eV. The first transition at that point whose mean Kane energy is 1 eV or more lies 2.50 eV higher.", "Direct absorption that is under 1 per μm, but can still matter in a thick piece, begins at the least direct gap of 3.61 eV.", "Some polarisation reaches 1 per μm at 4.28 eV, and at 5.84 eV all of them do, a spread of 1.56 eV. The first polarisation lies at 56° from a and the last along c, 70° apart. In between, the strongest absorption falls back to 0.04 per μm, at 4.41 eV.", "Up to 11 eV, the mean ε₂, smoothed by 0.1 eV, has peaks of 1.3 at 4.8 eV, 3.4 at 6.1 eV, 1.8 at 7.4 eV and 1.8 at 7.9 eV.", "Spin–orbit coupling, which is left out, narrows the band gap by 0.08 eV, and may move the onsets by as much."]}, "run_times": {"this_property": ["HSE06 single point with band energies (73 atoms, 16 k-points, bands at 5 k-points): 39 s on 32 vCPUs (Intel Xeon).", "r²SCAN+rVV10 single point with independent-particle optics (73 atoms, 3×3×3 k-mesh, 271 bands, k·p interpolation between the k-points): 71 s on 16 vCPUs (Intel Xeon).", "r²SCAN+rVV10 single point with independent-particle optics (73 atoms, 3×3×3 k-mesh, 1 k-point for the optics, 98 empty bands): 23 s on 16 vCPUs (AMD EPYC).", "Together these used 46 vCPU-minutes."]}}